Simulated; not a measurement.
{"formula": "CdSn4(PO4)6", "space_group": "R-3", "property": "electric field gradients and quadrupole couplings", "method": {"name": "r²SCAN", "program": "dft", "known_error": "In our tests on 74 crystals, 83 quadrupole couplings of various elements lay typically 10% from the measured ones, and within 25% four times in five, though small ones can be far off."}, "notes": ["The gradients are for atoms at rest. Vzz is the tensor's principal value of largest size. A coupling is the size of eQVzz/h, for the isotope's tabulated quadrupole moment Q (Stone, IAEA, INDC(NDS)-0833, 2021). A site's number counts its element's sites in the structure's order.", "Spin–orbit coupling is left out, which can move the gradients at and beside Sn. In our tests it moved some heavy elements' by next to nothing, and Bi's in Bi₂Se₃ by over half.", "The remaining notes are on the crystal's structure and ground state.", "The gap in r²SCAN is typically 20 to 30% too narrow, by our tests."], "caution": "Some of these results are doubtful; see the notes after them.", "structure": {"cell": {"a": 8.454, "c": 22.446}, "sites": [["Cd", "3a", 0, 0, 0], ["Sn", "6c", 0, 0, 0.1467], ["Sn", "6c", 0, 0, 0.3538], ["P", "18f", 0.0049, 0.2908, 0.748], ["O", "18f", 0.0035, 0.2053, 0.808], ["O", "18f", 0.026, 0.1918, 0.0838], ["O", "18f", 0.081, 0.2249, 0.6981], ["O", "18f", 0.0796, 0.225, 0.4037]], "relaxed_in": "r²SCAN", "starting_structure": "a guess, made by putting other elements into another crystal's structure, and relaxing or resizing it with learned potentials"}, "values": {"sites": {"Cd": {"Vzz_1e21_V_per_m2": -9.41, "asymmetry": 0.0}, "Sn1": {"Vzz_1e21_V_per_m2": -1.68, "asymmetry": 0.0}, "Sn2": {"Vzz_1e21_V_per_m2": 1.52, "asymmetry": 0.0}, "P": {"Vzz_1e21_V_per_m2": -1.33, "asymmetry": 0.88}, "O1": {"Vzz_1e21_V_per_m2": 12.7, "asymmetry": 0.27, "Vzz_axis": "at 14° to its shortest bond (to P)", "isotope": "17O", "quadrupole_coupling_size_MHz": 7.88, "highest_NQR_line_MHz": 2.33}, "O2": {"Vzz_1e21_V_per_m2": 9.9, "asymmetry": 0.89, "Vzz_axis": "at 13° to its shortest bond (to P)", "isotope": "17O", "quadrupole_coupling_size_MHz": 6.13, "highest_NQR_line_MHz": 1.65}, "O3": {"Vzz_1e21_V_per_m2": 10.8, "asymmetry": 0.32, "Vzz_axis": "at 12° to its shortest bond (to P)", "isotope": "17O", "quadrupole_coupling_size_MHz": 6.68, "highest_NQR_line_MHz": 1.97}, "O4": {"Vzz_1e21_V_per_m2": 11.8, "asymmetry": 0.22, "Vzz_axis": "at 13° to its shortest bond (to P)", "isotope": "17O", "quadrupole_coupling_size_MHz": 7.3, "highest_NQR_line_MHz": 2.17}}}, "ground_state": {"method": "r²SCAN", "program": "dft", "energy_above_hull_meV_per_atom": 0, "magnetic_order": "none"}, "notes_on_the_results": {"notes": ["By Löwdin's projections, O1's p orbital along the axis of Vzz holds 1.51 electrons, and the two across it 1.82 each on average; O3's p orbital along the axis of Vzz holds 1.52 electrons, and the two across it 1.81 each on average; O4's p orbital along the axis of Vzz holds 1.51 electrons, and the two across it 1.81 each on average. These counts move charge from anions to cations, so they compare only between sites with like neighbours, and to about 0.03 electron. In our tests such counts followed large changes of a gradient, but not always those of about 10%.", "Where the asymmetry is near 1, Vzz's sign and axis say little."]}, "run_times": {"this_property": ["r²SCAN single point with electric field gradients (35 atoms, 98 k-points): 17 s on 16 vCPUs (Intel Xeon).", "r²SCAN single point (35 atoms, 98 k-points): 19 s on 16 vCPUs (Intel Xeon).", "Together these used 9.6 vCPU-minutes."]}}